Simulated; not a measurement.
{"formula": "Mg3RhBi", "space_group": "Pmma", "property": "relaxed structure and formation energy", "method": {"name": "r²SCAN", "program": "our DFT code", "known_error": "On compounds other than oxides and halides in our tests, it missed measured formation enthalpies by 0.06 eV per atom and volumes by 1.6% on average. Its competing phases and elements may have used any of our builds. Put on one zero, their energies agreed within 0.13 meV per atom in nine of ten, but about one magnetic run in fifty ended in another state."}, "notes": ["A learned potential took the relaxation's first steps, and DFT finished it. No distortion of lower symmetry was looked for, except any that an order of spins or orbitals brings, so the crystal may be unstable against one.", "The hull is built from a list of measured and predicted phases of these elements, in the same method. Most of those were relaxed by a learned potential and then loosely by DFT, which in a few left the potential's cell as it was.", "In our tests the cohesive energies of 22 transition metals missed by 0.4 eV per atom on average, and a compound carries its elements' errors in proportion.", "Without spin–orbit coupling, which lowers free atoms of Tl, Pb, Bi and Po, the cohesive energy is too high.", "The states at the Fermi level are averaged over about 0.1 eV.", "A label such as Mg1 counts that element's sites, in the structure's order.", "The formation energy is relative to hcp Mg, fcc Rh and rhombohedral Bi.", "Our list of phases has no other structure of this formula, so none was compared."], "structure": {"cell": {"a": 8.648, "b": 3.133, "c": 7.999}, "sites": [["Mg", "2e", 0.25, 0, 0.0419], ["Mg", "4i", 0.0359, 0, 0.7329], ["Rh", "2b", 0, 0.5, 0], ["Bi", "2f", 0.25, 0.5, 0.4697]], "relaxed_in": "r²SCAN", "before_relaxation": {"source": "a calculated one from the Alexandria database", "space_group": "Pmma", "cell": {"a": 8.652, "b": 3.186, "c": 8.005}, "sites": [["Mg", "2e", 0.25, 0, 0.0512], ["Mg", "4i", 0.0446, 0, 0.7336], ["Rh", "2b", 0, 0.5, 0], ["Bi", "2f", 0.25, 0.5, 0.459]]}}, "values": {"formation_energy_eV_per_atom": -0.282, "energy_above_hull_meV_per_atom": 107, "cohesive_energy_eV_per_atom": 2.85, "band_gap_eV": 0.0, "states_at_fermi_level_per_eV_per_atom": 0.26, "unenhanced_sommerfeld_coefficient_mJ_per_K2_per_mol_of_atoms": 0.61, "density_g_per_cm3": 5.9, "volume_Å3_per_atom": 21.67, "magnetic_order": "none", "formation_energy_with_spin_orbit_eV_per_atom": -0.268, "band_gap_with_spin_orbit_eV": 0.0, "states_at_fermi_level_with_spin_orbit_per_eV_per_atom": 0.26, "dimensions_of_bonding": 3, "is_polar": false, "nearest_neighbours_Å": {"Mg–Rh": 2.67, "Bi–Bi": 3.13}, "neighbours": {"Mg1": "4 Rh at 2.69 Å, 6 Mg (2 at 3.06, 2 at 3.09 and 2 at 3.13 Å) and 2 Bi at 3.76 Å", "Mg2": "2 Rh at 2.67 Å (72° apart), 4 Mg (1 at 3.06, 1 at 3.09 and 2 at 3.13 Å) and 4 Bi (2 at 3.21 and 2 at 3.35 Å)", "Rh": "8 Mg (4 at 2.67 and 4 at 2.69 Å) and 2 Rh at 3.13 Å", "Bi": "2 Bi at 3.13 Å and 10 Mg (4 at 3.21, 4 at 3.35 and 2 at 3.76 Å)"}, "lowest_mixture_of_other_formulas": [{"formula": "Mg3Bi2", "space_group": "Ia-3", "share_of_atoms": 0.471, "formation_energy_eV_per_atom": -0.324, "structure_is_from": "the Materials Project"}, {"formula": "Mg2Rh", "space_group": "I4/mmm", "share_of_atoms": 0.388, "formation_energy_eV_per_atom": -0.429, "structure_is_from": "the Materials Project"}, {"formula": "Mg5Rh6Bi", "space_group": "Cmmm", "share_of_atoms": 0.141, "formation_energy_eV_per_atom": -0.489, "structure_is_from": "Alexandria"}], "energy_above_that_mixture_meV_per_atom": 107}, "notes_on_the_results": {"notes": ["The values with spin–orbit coupling rest on a further run, with no atom moved. All the others leave it out. In our tests on six compounds, our DFT code and VASP differed by 0.01 eV per atom on average in the coupling's effect on the formation energy. The coupling's change in the states at the Fermi level is only rough, above all near a band's edge, since its tetrahedra aren't corrected for the bands' curvature.", "No lower state came from starting with parallel or opposed spins.", "Its electrons could fill whole bands, but these overlap the next by at least 1.53 eV."]}, "run_times": {"relaxation_and_ground_state": ["The learned potential PET-MAD, first guess at the structure, which DFT may not use (10 atoms): 16 s on 4 vCPUs (AMD EPYC).", "Our DFT code, r²SCAN single point, 5 runs (10 atoms): from 7 s (160 k-points, light settings) to 18 s (144 k-points, spin-polarised, light settings) on 4 vCPUs (AMD EPYC), summing to 68 s.", "Our DFT code, r²SCAN single point, 5 runs (spin-polarised, light settings): from 7 s (10 atoms, 144 k-points) to 11 s (20 atoms, 80 k-points) on 16 vCPUs (AMD EPYC), summing to 46 s.", "Our DFT code, r²SCAN relaxation, 3 runs (10 atoms): from 7 s (192 k-points, 3 steps) to 15 s (384 k-points, 6 steps) on 16 vCPUs (AMD EPYC), summing to 33 s.", "Our DFT code, r²SCAN single point with band energies (10 atoms, 216 k-points, bands at 200 k-points): 9 s on 16 vCPUs (AMD EPYC).", "Our DFT code, r²SCAN single point with density of states (10 atoms, 108 k-points, 864-point k-mesh for the density of states): 10 s on 16 vCPUs (AMD EPYC).", "Our DFT code, r²SCAN+SOC single point with density of states (10 atoms, 108 k-points, 864-point k-mesh for the density of states): 24 s on 16 vCPUs (AMD EPYC).", "Together these used 38 vCPU-minutes."]}}